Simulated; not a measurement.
{"step": "NH2N* → NH2* + N*", "face": "Ru(0001)", "about": "Part of a network of reactions for the thermal atomic layer deposition of Ru on itself. The slab was cut from the crystal at rev-vdW-DF2's lattice (a = 2.711, c = 4.276 Å), and is 6.4 Å thick, with its lowest 50% of atoms held. In rev-vdW-DF2's tests of this slab with Cl, CO and an adatom, a finer k-mesh than the energies' moved an energy of adsorption by up to 0.01 eV (0.5%), a wider cell (where the site was the same) by 0.01 eV (0.6%), and more held layers by 0.07 eV (3.3%), where the percentages are of those energies' mean size.", "method": "Plane-wave PAW DFT in our DFT code. rev-vdW-DF2 made the structures and vibrations, from starts that learned potentials proposed, and r²SCAN+rVV10, optB88-vdW and RPBE are single points on those structures. optB88-vdW is close kin to rev-vdW-DF2, so their agreement shows little, and RPBE has no dispersion, so it binds large fragments too weakly. A star marks what is adsorbed. Each fragment is alone in its cell on a clean face, where a film that grows is crowded and rough. Energies are electronic, with no zero-point energy unless they say so. The slab is Ru64, with its lowest 32 atoms held, in a cell of 1.02 nm² by 22.5 Å, with a dipole correction. Its k-mesh is 2×2 shifted for structures and 3×3 shifted for energies, which are extrapolated from a Gaussian smearing of 0.2 eV. Each energy had a search for lower electronic states. rev-vdW-DF2's also tested for a magnet, and the other methods have spin only where it found one. Wavenumbers are with the slab held still, so by the reduced mass the stretch of a bond to one of its atoms is too low, by up to about half where that atom is much the lighter. Reactants and products are each at their lowest found, and apart, from runs that aren't among those timed here. Atoms count as bonded within 1.22 times the sum of their covalent radii plus 0.1 Å, and hollows of different stacking aren't told apart.", "search": "The learned potential PET-MAD began 18 scans and 40 guesses with the bonds half made, and refined the lowest, which it also tried at 24 other places. Another learned potential climbed from 32 copies of the lowest tops. DFT tried 1 of the lowest paths, and a lower one may exist. Moves between sites and conformers are taken to be faster than the step. One calculator jumped between all these structures, which is the likely cause of any warning on its trajectory's energy.", "known_errors": ["Against 15 barriers of small molecules on Ru, Rh, Ir and NiAl, derived from measurements (three are those of functionals that match molecular beams, one of them RPBE), the mean absolute error was 0.41 eV (46% of the mean size) in rev-vdW-DF2, 0.50 (55%) in r²SCAN+rVV10, 0.35 (39%) in optB88-vdW and 0.16 (18%) in RPBE. On average rev-vdW-DF2 put the 7 from the gas 0.56 eV (77%) too low, the 5 splittings on the surface 0.29 eV (31%) too low and the 3 recombinations 0.28 eV (22%) too high. In rev-vdW-DF2, 29 differences between them of over 0.2 eV (0.87 on average) were 58% off, and 86% had the right sign. So rev-vdW-DF2 missed our pass mark (0.2 eV and 25%, with differences under 50% off and 85% right in sign). RPBE met it. Trends between faces are barely tested. No measured case had a halogen, a precursor or a large ligand, or was on Mo or a silicide.", "A random 162 steps were searched again on PET-MAD alone, about three times as hard and from another seed. In rev-vdW-DF2 its top was over 0.1 eV lower (about 14% of a typical barrier) in 24, and that much higher in 11. Only 10 of the lower ones were converged saddles that lead to the products, and those were at most 0.5 eV lower.", "As a test of the program alone, VASP made r²SCAN+rVV10 single points on the same structures for 1099 steps of smaller fragments without spin. Its barriers differed from our DFT code's by a mean 0.004 eV (0.6% of their mean size), and by at most 0.03."], "outcome": "The top is a saddle that was converged on DFT's forces, with a negative curvature along its mode. DFT relaxations from its two sides gave the structures before and after it. Those could stop at 0.05 eV/Å, so either may be a shelf and no true minimum.", "top_above_the_reactants_eV": {"rev-vdW-DF2": 0.51, "r²SCAN+rVV10": 0.57, "optB88-vdW": 0.47, "RPBE": 0.48, "range": "0.10 eV, 20% of their mean size (0.10 eV without RPBE)"}, "reaction_energy_eV": {"rev-vdW-DF2": -1.59, "r²SCAN+rVV10": -1.7, "optB88-vdW": -1.62, "RPBE": -1.56, "range": "0.14 eV, 9% of their mean size (0.11 eV without RPBE)", "signs": "agree"}, "rates": {"about": "By transition-state theory, at kT/h over the highest in free energy of the top and the two sides, with no tunnelling, diffusion or count of equivalent paths. Where two fragments meet, a constant is per site, and is to be multiplied by both coverages. The adsorbate's atoms vibrate harmonically on a rigid slab, with imaginary modes and those under 50 cm⁻¹ raised to that, which understates the entropy of what is loosely bound.", "°C": [200, 300, 400], "forward": {"rev-vdW-DF2_zero_point_change_to_the_top_eV": -0.09, "rev-vdW-DF2_prefactor_over_the_top_at_300_°C_per_s": "1.2e+13", "log10_rate_constant_per_s": {"rev-vdW-DF2": [8.6, 9.4, 10.0], "r²SCAN+rVV10": [7.9, 8.8, 9.5], "optB88-vdW": [9.0, 9.8, 10.3], "RPBE": [8.9, 9.7, 10.3], "range": [1.1, 1.0, 0.8], "range_without_RPBE": [1.1, 1.0, 0.8]}}, "backward": {"rev-vdW-DF2_zero_point_change_to_the_top_eV": -0.04, "rev-vdW-DF2_prefactor_over_the_top_at_300_°C_per_s": "1.3e+13", "log10_rate_constant_per_s": {"rev-vdW-DF2": [-8.8, -4.9, -2.2], "r²SCAN+rVV10": [-10.7, -6.5, -3.5], "optB88-vdW": [-8.8, -4.9, -2.2], "RPBE": [-8.2, -4.4, -1.8], "range": [2.5, 2.1, 1.7], "range_without_RPBE": [1.9, 1.6, 1.3]}}}, "in_rev-vdW-DF2": {"apart": {"NH2N*": "N to 3 Ru; N to 1 Ru", "NH2*": "N to 2 Ru", "N*": "N to 3 Ru"}, "along_the_path": {"before": {"eV_against_the_top_on_the_structures_mesh": -0.51, "parting_N1–N2_Å": 1.41, "bonded": "N to 3 Ru; N to 1 Ru"}, "top": {"eV_against_the_top_on_the_structures_mesh": 0.0, "parting_N1–N2_Å": 1.87, "bonded": "N to 3 Ru; N to 1 Ru"}, "after": {"eV_against_the_top_on_the_structures_mesh": -1.99, "parting_N1–N2_Å": 3.09, "bonded": "N to 3 Ru; N to 2 Ru"}}, "at_the_top": {"bonds_to_the_slab_Å": {"N1–Ru(s)": [1.94, 1.94, 2.02], "N2–Ru(s)": [2.08]}, "own_bonds_Å": {"N2–H3": 1.02, "N2–H4": 1.02}, "bader_charge_e": -0.78, "bader_charges_e": {"N1": -0.73, "N2": -0.83, "H3": 0.39, "H4": 0.39}, "work_function_eV": {"clean": 5.3, "with_it": 4.75}, "d_band_centre_of_the_bonded_atoms_when_clean_eV": -1.46, "largest_move_of_a_slab_atom_Å": 0.12, "wavenumbers_cm-1": "408i 135 334 357 437 458 552 590 696 1454 3375 3511", "structure_Å": "N1 0.00 0.00 1.14; N2 0.00 1.57 2.16; H3 -0.85 1.50 2.72; H4 0.85 1.50 2.72; Ru(s) -1.44 -0.74 0.08; Ru(s) 0.00 1.72 0.08; Ru(s) 1.43 -0.74 0.07"}}, "run_times": ["a search for a fragment's poses with the learned potential PET-MAD (68 atoms): 97 s on 16 vCPUs (AMD EPYC).", "a search for a step's saddles with the learned potential PET-MAD (68 atoms): 892 s on 16 vCPUs (AMD EPYC).", "rev-vdW-DF2 search for a saddle and its ends in our DFT code, with the learned potential PET-MAD choosing the steps (68 atoms): 331 s on 16 vCPUs (AMD EPYC).", "rev-vdW-DF2 relaxation of a slab in our DFT code (64 atoms): 29 s on 16 vCPUs (AMD EPYC).", "rev-vdW-DF2 single point on a slab in our DFT code, with a search for lower electronic states, 3 runs (64 to 68 atoms): 16 to 310 s each on 16 vCPUs (AMD EPYC).", "r²SCAN+rVV10 single point on a slab in our DFT code, with a search for lower electronic states, 2 runs (64 to 68 atoms): 126 to 130 s each on 16 vCPUs (AMD EPYC).", "optB88-vdW single point on a slab in our DFT code, with a search for lower electronic states, 2 runs (64 to 68 atoms): 32 to 54 s each on 16 vCPUs (AMD EPYC).", "RPBE single point on a slab in our DFT code, with a search for lower electronic states, 2 runs (64 to 68 atoms): 24 to 39 s each on 16 vCPUs (AMD EPYC).", "searches for saddles and their ends with a learned potential, and not DFT (68 atoms): 9 s on one shared H100.", "rev-vdW-DF2 force constants of an adsorbate by finite differences in our DFT code (68 atoms): 273 s on 16 vCPUs (AMD EPYC)."]}